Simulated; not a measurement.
{"formula": "Sr3Ag7Sb4", "space_group": "C2/m", "property": "orbital make-up of the electronic states", "method": {"name": "r²SCAN, with Löwdin's projections of the states", "program": "our DFT code", "known_error": "In our tests on 61 crystals, our DFT code and VASP agreed within 0.05 eV on a centre and 1 point on a share nine times in ten, but another choice of orbitals often changes a share by 10 to 60% of itself, and typically moves a centre by 0.1 eV, or by 0.3 for an early metal's d and 0.7 for a metal's p."}, "notes": ["Our DFT code projects the states on free atoms' orbitals, made orthogonal by Löwdin's method, and our own script averages over energy, so counts and shares are approximate.", "A shell's centre is the mean energy of the middle 80% of its filled states, over all its element's atoms, and its marks are the means around their 10% and 90% points. Its count includes its share of the bonds, so a formally empty shell has one too.", "Energies are from the Fermi level, and states are counted down to −12 eV, or −17 for Sb 5s and Sb 5p. A shell may have gaps between its marks, so its centre is a mean and needn't be a level. Weight in a distant band can pull a mark far out, and the centre too.", "Densities of states are of both spins, and are converged to about 5%, except beside narrow peaks and in dips. Those at the Fermi level are averaged over about 0.1 eV, so beside a steep edge they take in its tail.", "The rest of the states lies in shells that aren't named, such as most elements' outer s, or in no orbital, as between the atoms. Most metals' empty p shells aren't projected on, so their neighbours' counts and shares take in part of that weight.", "The empty d shell of Sr is projected on for the shares, and not for the counts.", "The d shell of Sr is wide enough to take in part of the neighbours' states, so its weight at the Fermi level can be too high.", "These states are calculated without spin–orbit coupling, which would split Sb 5p."], "structure": {"cell": {"a": 17.228, "b": 4.815, "c": 9.983, "beta": 124.52}, "sites": [["Sr", "2a", 0, 0, 0], ["Sr", "4i", 0.2921, 0, 0.2936], ["Ag", "2c", 0, 0, 0.5], ["Ag", "4i", 0.138, 0, 0.4146], ["Ag", "4i", 0.3458, 0, 0.9957], ["Ag", "4i", 0.4947, 0, 0.6556], ["Sb", "4i", 0.1296, 0, 0.8368], ["Sb", "4i", 0.3474, 0, 0.7148]], "relaxed_in": "r²SCAN", "starting_structure": "a calculated one from the Alexandria database"}, "values": {"filled_shells": {"Ag 4d": {"electrons_per_atom": 9.9, "centre_eV": -4.96, "lower_mark_eV": -5.8, "upper_mark_eV": -3.9}, "Sb 5s": {"electrons_per_atom": 1.8, "centre_eV": -9.54, "lower_mark_eV": -10.2, "upper_mark_eV": -4.8}, "Sb 5p": {"electrons_per_atom": 4.4, "centre_eV": -2.63, "lower_mark_eV": -5.6, "upper_mark_eV": -0.8}}, "states_at_the_fermi_level_per_eV_per_atom": 0.13, "mean_states_per_eV_per_atom_in_ranges_from_the_fermi_level": {"−1.5 to 0 eV": 0.38, "−0.3 to 0 eV": 0.15, "0 to 0.3 eV": 0.18, "0 to 1.5 eV": 0.23}, "shares_at_the_fermi_level_percent": {"Sb 5p": 40, "Sr 4d": 23, "Ag 4d": 9, "Sb 5s": 2, "the rest": 26}, "states_at_the_fermi_level_per_eV_per_atom_of_its_element": {"Sr 4d": 0.14, "Ag 4d": 0.023, "Sb 5s": 0.008, "Sb 5p": 0.18}}, "ground_state": {"method": "r²SCAN", "program": "our DFT code", "energy_above_hull_meV_per_atom": 62, "magnetic_order": "none"}, "notes_on_the_results": {"notes": ["Within 1.5 eV of the Fermi level the density of states, per eV and atom and averaged over about 0.1 eV, is highest (0.59) at −1.15 eV. Within 1.5 eV of the Fermi level it is lowest (0.13) at the Fermi level."]}, "run_times": {"this_property": ["Our DFT code, r²SCAN single point with density of states, 2 runs (14 atoms, 8×8×8 k-mesh, 15×15×15 k-mesh for the density of states): 6.1 to 7.1 min each on 16 vCPUs (Intel Xeon).", "Of these, the runs added for the analysis of the shells (methods run: r²SCAN) used 98 vCPU-minutes.", "Of these, the runs added for the analysis of the Fermi level (methods run: r²SCAN) used 1.9 vCPU-hours.", "A calculation may also rest on runs that weren't added for it."]}}